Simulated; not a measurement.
{"formula": "Ca5MgIn6", "space_group": "Immm", "property": "surface energy and work function", "of": {"face": "(0 0 1)", "termination": "Ca, with CaIn2 at 0.32 Å beneath it as cut"}, "method": {"name": "r²SCAN on a slab", "program": "dft", "known_error": "In our r²SCAN tests, work functions were 0.2 eV too low on average and up to 0.7 (37 faces of 16 crystals), and five elements' mean surface energies within 21% of measurement; compounds' are untested."}, "notes": ["The surface stress is rough: in our test on one face of a metal, it went from 0.8 to 1.9 N/m with the mesh and the thickness.", "The cut breaks 19.7 Ca–In (3.34 to 3.37 Å) and 9.8 Ca–Ca (3.74 Å) bonds per nm², for the two new faces together.", "The slab is bare and stoichiometric. A learned potential (PET-OMat) chose its cut and starting positions, from which r²SCAN relaxed it. A reconstruction may have been missed, and no other thickness was tried."], "values": {"surface_energy_J_per_m2": 0.65, "work_function_eV": 3.28, "tensile_surface_stress_averaged_over_directions_N_per_m": 0.7, "outer_atoms_move_out_from_slab_middle_A": {"Ca": -0.04}}, "structure": {"cell": {"a": 5.422, "b": 7.499, "c": 16.105}, "sites": [["Ca", "2a", 0, 0, 0], ["Ca", "4i", 0, 0, 0.321], ["Ca", "4j", 0.5, 0, 0.1614], ["Mg", "2d", 0.5, 0, 0.5], ["In", "4h", 0, 0.2173, 0.5], ["In", "8l", 0, 0.2751, 0.1577]], "relaxed_in": "r²SCAN", "starting_structure": "a calculated one from the Alexandria database", "slab": {"atoms": 24, "thickness_A": 16.1, "surface_cell": {"a": 5.42, "b": 7.5, "gamma": 90.0}}}, "ground_state": {"method": "r²SCAN", "program": "dft", "energy_above_hull_meV_per_atom": 31, "magnetic_order": "none"}, "run_times": {"this_property": ["The learned potential PET-OMat, first guess at the structure, which DFT may not use (12 atoms): 9 s on 4 vCPUs (AMD EPYC).", "The learned potential PET-OMat, screening and relaxations of candidate slabs, 3 runs (at most 112 atoms): from 40 s (1 face) to 3.9 min (15 faces) on 16 vCPUs, summing to 5.3 min.", "r²SCAN relaxation in a fixed cell, 4 runs (cell with vacuum): from 25 s (24 atoms, 35 k-points, 5 steps) to 4.5 min (48 atoms, 16 k-points, 9 steps) on 16 vCPUs (Intel Xeon), summing to 6.4 min.", "r²SCAN single point, 8 runs: from 28 s (24 atoms, 80 k-points, cell with vacuum) to 2.9 min (48 atoms, 32 k-points, cell with vacuum) on 16 vCPUs, summing to 9.9 min.", "Together these used 5.8 vCPU-hours.", "These runs were for 4 cuts of its faces together."]}}